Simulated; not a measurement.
{"formula": "C14H14N4S4", "space_group": "C2/c", "property": "orbital make-up of the electronic states", "method": {"name": "r²SCAN+rVV10, with Löwdin's projections of the states", "program": "our DFT code", "known_error": "In our tests on 61 crystals, our DFT code and VASP agreed within 0.05 eV on a centre and 1 point on a share nine times in ten, but another choice of orbitals often changes a share by 10 to 60% of itself, and typically moves a centre by 0.1 eV, or by 0.3 for an early metal's d and 0.7 for a metal's p."}, "notes": ["Our DFT code projects the states on free atoms' orbitals, made orthogonal by Löwdin's method, and our own script averages over energy, so counts and shares are approximate.", "A shell's centre is the mean energy of the middle 80% of its filled states, over all its element's atoms, and its marks are the means around their 10% and 90% points. Its count includes its share of the bonds, so a formally empty shell has one too.", "What a shell has below the lowest energy that is counted, as in the 2s bands of N, O and F, is left out, so its count can be short.", "Energies are from the valence-band top, and states are counted down to −12 eV. A shell may have gaps between its marks, so its centre is a mean and needn't be a level. Weight in a distant band can pull a mark far out, and the centre too.", "The shares of the highest filled and the lowest empty state are means over any states that are degenerate with them. Those within 0.3 eV can differ, since a flatter band nearby can outweigh that state.", "The rest of the states lies in shells that aren't named, such as most elements' outer s, or in no orbital, as between the atoms.", "The remaining notes are on the crystal's structure and ground state.", "In a crystal of molecules, the gap in r²SCAN+rVV10 was typically 35 to 45% narrower than by G₀W₀ in our tests."], "values": {"filled_shells": {"C 2p": {"electrons_per_atom": 2.8, "centre_eV": -4.9, "lower_mark_eV": -8.7, "upper_mark_eV": -1.4}, "H 1s": {"electrons_per_atom": 0.7, "centre_eV": -5.33, "lower_mark_eV": -9.0, "upper_mark_eV": -2.7}, "N 2p": {"electrons_per_atom": 3.4, "centre_eV": -3.81, "lower_mark_eV": -9.6, "upper_mark_eV": -0.9}, "S 3p": {"electrons_per_atom": 3.8, "centre_eV": -3.31, "lower_mark_eV": -7.5, "upper_mark_eV": -0.4}}, "shares_within_0.3_eV_of_the_valence_band_top_percent": {"S 3p": 60, "N 2p": 20, "C 2p": 15, "H 1s": 4, "the rest": 1}, "shares_within_0.3_eV_of_the_conduction_band_bottom_percent": {"C 2p": 55, "S 3p": 20, "N 2p": 11, "H 1s": 4, "the rest": 9}, "shares_of_the_highest_filled_state_percent": {"S 3p": 62, "N 2p": 17, "C 2p": 16, "H 1s": 4, "the rest": 1}, "shares_of_the_lowest_empty_state_percent": {"C 2p": 57, "S 3p": 18, "N 2p": 9, "H 1s": 5, "the rest": 10}}, "structure": {"cell": {"a": 17.673, "b": 9.006, "c": 10.982, "beta": 115.12}, "sites": [["C", "8f", 0.0409, 0.2322, 0.2992], ["C", "8f", 0.0418, 0.4994, 0.7982], ["C", "8f", 0.082, 0.3657, 0.3468], ["C", "8f", 0.0889, 0.3583, 0.8527], ["C", "8f", 0.1179, 0.1261, 0.024], ["C", "8f", 0.1834, 0.1069, 0.6123], ["C", "8f", 0.2142, 0.2499, 0.683], ["H", "8f", 0.0729, 0.1284, 0.3384], ["H", "8f", 0.0726, 0.2706, 0.7774], ["H", "8f", 0.1466, 0.3671, 0.4209], ["H", "8f", 0.1562, 0.3767, 0.8961], ["H", "8f", 0.1633, 0.3306, 0.6554], ["H", "8f", 0.2384, 0.2052, 0.3455], ["H", "8f", 0.2401, 0.234, 0.7919], ["N", "8f", 0.1719, 0.0863, 0.9772], ["N", "8f", 0.2089, 0.0468, 0.5284], ["S", "8f", 0.062, 0.2912, 0.9868], ["S", "8f", 0.1081, -0.0013, 0.1348]], "relaxed_in": "r²SCAN+rVV10", "starting_structure": "a measured one from the Crystallography Open Database"}, "ground_state": {"method": "r²SCAN+rVV10", "program": "our DFT code", "energy_above_hull_meV_per_atom": 251, "magnetic_order": "none"}, "notes_on_the_results": {"notes": ["The remaining notes are on the crystal's structure and ground state.", "Its volume ends 7% smaller than in the measured structure from which it began. The calculation leaves out thermal and zero-point expansion."]}, "run_times": {"this_property": ["Our DFT code, r²SCAN+rVV10 single point with density of states (72 atoms, 48 k-points, 294-point k-mesh for the density of states): 3.4 min on 16 vCPUs (Intel Xeon)."]}}